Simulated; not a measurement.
{"formula": "MgIrTlH6", "space_group": "P312", "property": "electric field gradients and quadrupole couplings", "method": {"name": "r²SCAN", "program": "dft", "known_error": "These runs use's own PAW data, which differ from the ground state's."}, "notes": ["The gradients are for atoms at rest. Vzz is the tensor's principal value of largest size. A coupling is the size of eQVzz/h, for the isotope's tabulated quadrupole moment Q (Stone, IAEA, INDC(NDS)-0833, 2021).", "Spin–orbit coupling is left out, which can move the gradients at and beside Ir and Tl. In our tests it moved some heavy elements' by next to nothing, and Bi's in Bi₂Se₃ by over half.", "We haven't compared a gradient at Tl with measurement, so the known error doesn't cover it.", "Our tests had no ²H.", "The remaining notes are on the crystal's structure and ground state.", "The gap in r²SCAN is typically 20 to 30% too narrow, by our tests.", "With spin–orbit coupling a gap in r²SCAN is usually too narrow, so it needn't be nearer the real one than the gap without."], "values": {"sites": {"Mg": {"Vzz_1e21_V_per_m2": 3.36, "asymmetry": 0.0, "isotope": "25Mg", "quadrupole_coupling_size_MHz": 16.2, "highest_NQR_line_MHz": 4.85}, "Ir": {"Vzz_1e21_V_per_m2": 5.55, "asymmetry": 0.0, "Vzz_axis": "along c", "isotope": "191Ir", "quadrupole_coupling_size_MHz": 110, "highest_NQR_line_MHz": 54.8}, "Tl": {"Vzz_1e21_V_per_m2": -11.4, "asymmetry": 0.0}, "H": {"Vzz_1e21_V_per_m2": 1.22, "asymmetry": 0.3, "isotope": "2H", "quadrupole_coupling_size_MHz": 0.084, "highest_NQR_line_MHz": 0.069}}}, "structure": {"cell": {"a": 4.743, "c": 5.798}, "sites": [["Mg", "1a", 0, 0, 0], ["Ir", "1c", "1/3", "2/3", 0], ["Tl", "1f", "2/3", "1/3", 0.5], ["H", "6l", 0.0522, 0.3963, 0.1777]], "relaxed_in": "r²SCAN", "starting_structure": "a calculated one from the Alexandria database"}, "ground_state": {"method": "r²SCAN", "program": "dft", "energy_above_hull_meV_per_atom": 27, "magnetic_order": "none"}, "notes_on_the_results": {"notes": ["By Löwdin's projections in the DFT code, Ir's d orbitals hold 8.14 electrons, and dxy + dx²−y² − (dxz + dyz)/2 − dz² is +0.09, with z along the axis of Vzz. These counts move charge from anions to cations, so they compare only between sites with like neighbours, and to about 0.03 electron. A positive imbalance makes Vzz more positive, but uneven p orbitals, which aren't counted, often outweigh it.", "The gradient at Ir is less sure than the known error says."]}, "run_times": {"this_property": ["r²SCAN single point with electric field gradients (9 atoms, 448 k-points): 11 s on 4 vCPUs (Intel Xeon).", "r²SCAN single point (9 atoms, 448 k-points): 24 s on 4 vCPUs (Intel Xeon).", "Together these used 2.3 vCPU-minutes."]}}